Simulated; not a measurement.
{"material": "amorphous Ge₄₈As₁₃Te₃₉", "nominal_atomic_percent": {"As": 13.0, "Ge": 48.0, "Te": 39.0}, "how_its_cells_were_made": "A learned potential (a NEP) cooled 6 melts of about 100 atoms (starting temperature 1200 K) at 0.7 K/ps, under 0.3 GPa, and another, PET-MAD, annealed them. VASP, in r²SCAN+rVV10 without spin, then relaxed each glass's atoms and volume at 0 K. The melts were cooled under a load, which was chosen to bring six trial glasses near their measured densities. So fast a quench leaves more disorder than a real glass has, and the composition may really crystallise or unmix.", "cell": "Number 5 of 6. One cell's values scatter about the glass's.", "atoms_in_the_cell": {"As": 12, "Ge": 47, "Te": 38}, "structure": {"method": "A learned potential's quench, last relaxed in r²SCAN+rVV10 by our DFT code.", "cubic_cell_side_angstrom": 14.15, "positions_angstrom": {"As": [[9.67, 11.87, 10.07], [7.63, 1.12, 1.24], [5.16, 6.2, 3.67], [3.68, 4.43, 4.49], [8.85, 11.7, 14.04], [10.38, 13.52, 13.64], [6.41, 5.48, 7.29], [3.78, 9.25, 2.45], [10.75, 13.2, 3.83], [4.06, 0.53, 13.37], [2.24, 9.98, 13.27], [7.73, 3.78, 8.47]], "Ge": [[11.52, 13.09, 11.35], [7.01, 12.85, 1.15], [1.88, 0.47, 0.44], [11.54, 3.84, 1.74], [1.36, 5.59, 4.32], [0.76, 4.05, 12.0], [3.85, 8.72, 8.93], [9.57, 2.86, 12.19], [3.31, 11.18, 0.94], [2.19, 12.95, 2.16], [13.94, 12.99, 6.9], [5.35, 1.95, 0.81], [2.1, 2.66, 1.42], [10.15, 3.46, 7.55], [9.96, 8.97, 3.81], [2.05, 10.3, 9.54], [10.88, 6.1, 12.24], [7.84, 11.31, 11.73], [7.06, 5.28, 4.93], [6.87, 2.09, 6.92], [10.53, 10.73, 7.78], [1.27, 11.56, 11.59], [8.62, 14.01, 9.54], [10.94, 7.45, 10.01], [12.89, 1.9, 4.73], [9.08, 6.54, 4.18], [2.58, 4.27, 13.75], [1.11, 10.81, 6.23], [0.07, 7.09, 0.05], [0.89, 12.28, 4.1], [0.4, 9.44, 0.67], [5.96, 6.25, 1.17], [12.18, 9.57, 9.4], [10.14, 7.34, 0.22], [6.85, 11.19, 3.07], [12.65, 11.63, 3.62], [8.51, 0.87, 13.12], [2.21, 5.33, 8.51], [12.67, 6.27, 6.66], [5.32, 8.7, 12.69], [4.12, 4.39, 7.03], [4.98, 12.49, 13.94], [5.9, 8.59, 5.82], [7.16, 7.55, 9.38], [9.76, 9.62, 1.35], [1.68, 14.03, 10.72], [4.04, 2.44, 2.88]], "Te": [[2.37, 3.14, 10.11], [8.66, 5.54, 1.66], [0.21, 6.77, 11.64], [12.24, 0.74, 2.38], [5.26, 4.07, 13.39], [4.37, 1.8, 7.39], [7.04, 9.02, 1.65], [4.25, 14.04, 3.46], [3.34, 7.79, 6.5], [1.22, 9.13, 3.16], [4.97, 11.23, 11.57], [12.44, 10.98, 1.05], [7.66, 13.76, 7.16], [11.88, 5.07, 9.03], [0.26, 8.7, 8.41], [10.99, 4.87, 4.94], [0.46, 4.32, 6.6], [12.2, 9.48, 5.14], [0.09, 3.57, 2.8], [12.25, 6.6, 1.77], [9.47, 8.13, 7.82], [6.13, 9.88, 8.29], [8.04, 8.67, 11.83], [4.41, 6.93, 10.73], [13.62, 14.12, 9.2], [8.56, 10.85, 5.04], [1.04, 0.6, 5.28], [2.41, 6.43, 1.06], [11.94, 3.44, 13.14], [10.45, 1.75, 9.91], [7.46, 2.72, 4.45], [11.4, 13.87, 6.3], [12.83, 10.65, 11.74], [8.4, 5.12, 11.77], [2.87, 12.12, 7.79], [4.63, 10.75, 4.48], [0.01, 0.48, 12.82], [6.72, 0.48, 11.21]]}}, "density": {"method": "The volume that VASP's r²SCAN+rVV10 gave after the learned potential's quench.", "known_error": "It was about 4% under the measured density in 32 chalcogenide glasses and films.", "g_per_cm3": 5.37}, "thermal_conductivity": {"method": "Calculated by the harmonic theory of Allen and Feldman, in r²SCAN+rVV10 without spin, by our plane-wave PAW DFT code. That relaxed the cell's atoms again at its volume, to 0.003 eV/Å, and found its force constants by perturbation theory, at 300 eV and Γ. They were interpolated to 4×4×4 wavevectors. The long-ranged forces of the Born charges are left out in this cell, where the filled and empty levels at that k-point, which may be a defect's, lie within 0.5 eV, and the levels there are smeared by 0.05 eV. A mode's diffusivity sums its couplings to the others by the heat flux, and we gave that sum's delta function a Gaussian's standard deviation of 0.39 meV, which is four spacings of the lower half of the modes. The modes have Bose–Einstein statistics, and the structure is frozen at every temperature. Anharmonicity, the long free paths of sound waves, any electrons' heat and a film's interfaces are left out.", "known_error": "It usually reads low, and it failed its check on changes. For about 35 chalcogenide glasses and films at room temperature, it gave a median of about 0.75 of the measured value, and 0.6 to 1.15 for eight in ten. Most bulk selenides read about 0.7, as did Ge₂Sb₂Te₅, the best-measured film, while one laboratory's films and two Te-rich glasses mostly read high. It followed the changes among bulk Ge–Ga–Se glasses, but among like tellurides it did worse than assuming none. Other temperatures are unchecked, and many such glasses soften or crystallise below 600 K.", "at_300_k_w_per_m_k": 0.172, "along_x_y_and_z_at_300_k_w_per_m_k": [0.175, 0.166, 0.176], "by_temperature_w_per_m_k": {"100 K": 0.158, "150 K": 0.166, "200 K": 0.17, "250 K": 0.171, "300 K": 0.172, "400 K": 0.173, "500 K": 0.174, "600 K": 0.174}}, "run_times": ["r²SCAN+rVV10 relaxation, perturbation theory and Allen–Feldman sums in our DFT code (97 atoms): 824 s on 16 vCPUs (AMD EPYC)."]}